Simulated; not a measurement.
{"material": "amorphous SiO₂/largely crystalline HfO₂ with an oxide layer of 75% Ag and 25% Mg", "family": "dipole layers between amorphous silica and largely crystalline hafnia", "design": {"dopant": "Mg", "codopant": "Ag", "share": 75}, "added_cations_1e14_per_cm2": {"Ag": 5.44, "Mg": 1.81}, "method": "Learned potentials made this structure. NEP89 quenched the two films, and PET-MAD relaxed them, and then, with every mass set to 25 u, melted the middle of the stack at 5000 K, held it at 3200 K for 4.5 ps, cooled it to 1400 K in 9 ps and then to 100 K, and relaxed it. r²SCAN at 500 eV (PAW, Γ point, dipole correction) then relaxed it for up to 12 steps, towards 0.12 eV/Å. Atoms tagged 0 stayed where the potentials put them, and those tagged 2 moved as one body. The undoped stacks' and crystalline oxides' values were calculated beforehand in the DFT code, with the same PAW files. A threshold shift is the vacuum step of a blank, which is the same stack with a layer of HfO₂, less this stack's.", "check_against_measurements": "This method missed its check: for six elements, differences between mean shifts were 0.32 V off, where 0.25 was allowed and predicting no change gives 0.44. That supports a large change's direction, and not its size. The other quantities are unchecked. No measured shift was compared for Ag.", "limits": "There is no silicon channel, gate metal or fixed charge, and the layer was put at the interface by hand. The potentials have no explicit long-range electrostatics. PET-MAD's energies favour large dipoles more than r²SCAN's do, so it probably exaggerates differences between layers. The slab's free faces can set its gap. The melt's height is fixed by an assumed volume for each oxide, which the added thickness mostly repeats.", "note": "This is one small glass. Its step scatters from glass to glass by 0.6 to 1.2 V, depending on the layer, so only the mean of many is a prediction. A state's shares are as the DFT code divides it among the atoms, and another division would give other shares.", "zero_of_the_shifts": "The blank only adds HfO₂ to HfO₂, which should shift nothing, yet its vacuum step lies 0.26 ± 0.05 V from that of the stack with no layer, for an unknown cause. So the zero of these shifts is unsure by about that much, and those from the blank were mostly more negative than the measured ones.", "threshold_shift_of_all_cells_V": {"mean": -0.831, "standard_error": 0.078, "cells": 123, "mean_from_the_stack_with_no_layer": -0.569}, "r2SCAN": {"vacuum_step_hafnia_less_silica_eV": -1.089, "slab_gap_eV": 2.662, "highest_filled_state_shares": {"O": 0.36, "Si": 0.01, "Hf": 0.01, "Ag": 0.62, "Mg": 0.0}, "lowest_empty_state_shares": {"O": 0.4, "Si": 0.05, "Hf": 0.02, "Ag": 0.52, "Mg": 0.01}, "threshold_shift_V": 0.113, "largest_force_left_eV_per_angstrom": 1.54, "dopants": {"Ag": {"effective_coordination_number": 2.83, "oxygen_bond_angstrom": 2.232, "share_of_its_oxygens_on_Si": 0.88, "share_of_its_oxygens_on_Hf": 0.44}, "Mg": {"effective_coordination_number": 4.63, "oxygen_bond_angstrom": 2.032, "share_of_its_oxygens_on_Si": 0.5, "share_of_its_oxygens_on_Hf": 0.6}}, "Si_O_Si_bridges": 40, "oxygens_on_one_Si": 16, "O_O_bonds": 0}, "structure_from_the_learned_potentials": {"cell_angstrom": [10.5, 10.5, 29.0], "elements": "O O O O O O Si O Si Si Si O O O O O Si Si Si O O O O O O Si Si Si O O O Si O O O O Si O O O O Si O O O O Si Si O O Si Si O O Si O O O O O Si Si Si Si O O O Si O O O Si O O Hf O O Hf O Hf O O O Hf O Hf O O O O Hf O Hf Hf Hf Hf O O O O O O Hf O O O Hf O Hf O O O O Hf O O Hf Hf O O O Hf O O Hf O Hf O O O Hf Hf O O O Hf Hf O O O O Hf O O Ag Ag O O Ag O O O Ag Mg Mg Ag Ag", "tags": "1011100110110100010100100110001000010111100100001000111100111110010101012111221222212211122121112112112221111211222212122112211221112212211122211111111111111", "positions_angstrom": [[7.431, 4.552, 11.836], [5.072, 6.774, 6.785], [5.944, 4.169, 9.643], [9.395, 6.276, 13.061], [3.095, 7.87, 11.616], [7.881, 7.636, 6.447], [1.552, 8.604, 6.79], [5.823, 8.463, 10.983], [4.461, 4.822, 9.891], [4.148, 9.952, 6.622], [0.526, 3.413, 15.439], [4.724, 6.039, 10.947], [2.979, 3.093, 6.692], [2.228, 0.096, 14.888], [3.766, 5.393, 8.514], [9.77, 1.144, 8.879], [4.413, 2.364, 6.923], [4.947, 6.846, 14.837], [8.202, 1.289, 9.283], [3.622, 3.673, 10.757], [1.189, 4.68, 8.274], [5.832, 3.13, 6.615], [9.42, 10.382, 12.263], [2.469, 7.542, 7.654], [9.342, 5.638, 5.726], [1.625, 7.14, 11.473], [4.695, 7.478, 11.702], [9.357, 4.074, 6.173], [6.7, 7.83, 8.639], [0.802, 9.751, 7.653], [1.332, 6.658, 9.975], [0.252, 5.694, 9.135], [4.373, 0.968, 6.075], [9.897, 6.681, 8.134], [2.63, 5.498, 6.191], [8.544, 8.221, 10.732], [3.447, 0.871, 9.076], [0.476, 4.491, 16.645], [0.376, 9.764, 10.135], [7.966, 2.456, 10.345], [10.41, 4.09, 14.043], [7.42, 2.819, 6.895], [1.883, 1.278, 8.893], [3.593, 2.195, 13.096], [0.444, 3.66, 6.085], [4.423, 2.023, 8.512], [1.805, 4.212, 6.817], [0.62, 0.262, 8.893], [5.293, 7.957, 15.949], [3.784, 10.035, 8.215], [9.432, 7.019, 6.594], [6.34, 7.835, 7.061], [5.104, 7.383, 13.269], [9.798, 5.024, 10.186], [7.106, 8.754, 9.984], [1.471, 5.845, 12.504], [8.34, 2.939, 5.487], [7.462, 1.465, 7.828], [5.874, 5.535, 15.035], [3.735, 0.949, 10.687], [4.135, 2.283, 11.576], [0.259, 5.704, 13.645], [4.792, 4.824, 18.427], [3.541, 6.37, 7.24], [8.438, 3.956, 7.571], [7.497, 10.329, 9.749], [2.795, 9.296, 5.917], [6.775, 3.478, 10.891], [5.598, 9.187, 6.497], [0.45, 8.153, 12.0], [0.24, 7.899, 6.05], [9.894, 9.19, 11.302], [7.703, 3.116, 21.495], [1.339, 5.033, 19.057], [2.254, 6.784, 19.41], [8.863, 10.039, 17.773], [7.702, 10.117, 21.495], [3.864, 1.362, 21.992], [2.968, 1.98, 17.347], [1.199, 6.611, 23.087], [7.746, 1.364, 23.452], [10.231, 6.613, 21.693], [10.23, 3.113, 21.695], [7.487, 2.926, 19.403], [2.494, 4.862, 23.463], [1.199, 3.111, 23.088], [6.28, 1.259, 19.508], [9.075, 6.696, 18.006], [3.452, 1.374, 19.772], [7.746, 4.863, 23.45], [6.454, 3.11, 23.082], [6.396, 8.286, 19.366], [9.116, 4.862, 21.98], [2.447, 3.176, 18.98], [3.21, 1.708, 15.191], [7.449, 10.082, 19.279], [0.053, 1.362, 23.508], [8.86, 8.421, 19.878], [1.14, 7.28, 17.497], [5.307, 1.361, 23.513], [0.818, 6.466, 14.948], [3.404, 6.337, 15.003], [1.2, 10.11, 23.088], [0.052, 4.863, 23.509], [2.453, 6.615, 21.506], [1.06, 8.378, 19.797], [2.127, 5.824, 16.494], [8.533, 4.795, 19.828], [4.858, 1.186, 17.93], [10.229, 10.111, 21.696], [6.132, 10.094, 17.685], [5.61, 3.378, 18.468], [4.977, 10.111, 21.7], [6.453, 6.61, 23.081], [2.494, 1.365, 23.464], [5.306, 8.36, 23.513], [4.964, 8.348, 17.886], [9.116, 1.362, 21.98], [0.67, 2.461, 18.924], [2.451, 3.116, 21.504], [7.704, 6.615, 21.495], [7.653, 6.662, 19.37], [5.977, 5.934, 18.381], [2.494, 8.364, 23.462], [3.866, 8.361, 21.99], [8.815, 1.298, 19.779], [10.188, 8.473, 18.286], [5.306, 4.861, 23.513], [7.746, 8.363, 23.449], [2.12, 3.409, 15.104], [2.388, 10.045, 19.388], [9.944, 1.374, 17.828], [0.052, 8.36, 23.51], [4.977, 3.111, 21.7], [3.55, 4.449, 17.402], [6.453, 10.11, 23.082], [9.117, 8.361, 21.979], [3.658, 8.4, 19.862], [3.667, 9.935, 17.838], [8.645, 3.013, 17.818], [4.978, 6.61, 21.698], [3.864, 4.861, 21.991], [2.451, 10.118, 21.506], [3.866, 4.892, 19.817], [0.492, 0.23, 13.67], [3.461, 4.598, 13.338], [5.09, 1.547, 15.918], [10.429, 1.993, 15.905], [7.734, 5.811, 14.221], [5.752, 2.455, 11.645], [3.517, 6.851, 17.82], [0.83, 10.302, 18.148], [9.439, 2.335, 12.4], [8.639, 5.957, 11.318], [9.936, 4.719, 18.297], [5.662, 3.509, 15.405], [1.689, 8.529, 14.963]]}, "structure_after_r2SCAN": {"cell_angstrom": [10.5, 10.5, 29.0], "elements": "O O O O O O Si O Si Si Si O O O O O Si Si Si O O O O O O Si Si Si O O O Si O O O O Si O O O O Si O O O O Si Si O O Si Si O O Si O O O O O Si Si Si Si O O O Si O O O Si O O Hf O O Hf O Hf O O O Hf O Hf O O O O Hf O Hf Hf Hf Hf O O O O O O Hf O O O Hf O Hf O O O O Hf O O Hf Hf O O O Hf O O Hf O Hf O O O Hf Hf O O O Hf Hf O O O O Hf O O Ag Ag O O Ag O O O Ag Mg Mg Ag Ag", "tags": "1011100110110100010100100110001000010111100100001000111100111110010101012111221222212211122121112112112221111211222212122112211221112212211122211111111111111", "positions_angstrom": [[7.423, 4.634, 11.719], [5.072, 6.774, 6.785], [5.957, 4.183, 9.568], [9.251, 6.494, 12.89], [3.086, 7.894, 11.501], [7.881, 7.636, 6.447], [1.552, 8.604, 6.79], [5.792, 8.548, 10.898], [4.496, 4.852, 9.862], [4.148, 9.952, 6.622], [0.411, 3.517, 15.168], [4.778, 6.088, 10.885], [2.979, 3.093, 6.692], [2.078, 0.237, 14.6], [3.766, 5.393, 8.514], [9.77, 1.144, 8.879], [4.413, 2.364, 6.923], [4.826, 7.018, 14.696], [8.202, 1.289, 9.283], [3.635, 3.708, 10.693], [1.189, 4.68, 8.274], [5.832, 3.13, 6.615], [9.242, 10.349, 12.137], [2.469, 7.542, 7.654], [9.342, 5.638, 5.726], [1.61, 7.197, 11.407], [4.688, 7.549, 11.599], [9.357, 4.074, 6.173], [6.7, 7.83, 8.639], [0.802, 9.751, 7.653], [1.298, 6.685, 9.924], [0.252, 5.694, 9.135], [4.373, 0.968, 6.075], [9.897, 6.681, 8.134], [2.63, 5.498, 6.191], [8.54, 8.205, 10.631], [3.447, 0.871, 9.076], [0.502, 4.505, 16.446], [0.388, 9.759, 10.12], [7.984, 2.5, 10.293], [10.226, 4.327, 13.889], [7.42, 2.819, 6.895], [1.883, 1.278, 8.893], [3.566, 2.278, 12.97], [0.444, 3.66, 6.085], [4.423, 2.023, 8.512], [1.805, 4.212, 6.817], [0.62, 0.262, 8.893], [5.009, 8.176, 15.775], [3.784, 10.035, 8.215], [9.432, 7.019, 6.594], [6.34, 7.835, 7.061], [5.129, 7.512, 13.144], [9.759, 5.03, 10.167], [7.104, 8.788, 9.952], [1.377, 5.901, 12.409], [8.34, 2.939, 5.487], [7.462, 1.465, 7.828], [5.79, 5.763, 15.02], [3.756, 0.948, 10.67], [4.157, 2.315, 11.493], [0.099, 5.909, 13.479], [4.6, 5.015, 18.106], [3.541, 6.37, 7.24], [8.438, 3.956, 7.571], [7.481, 10.35, 9.715], [2.795, 9.296, 5.917], [6.781, 3.505, 10.831], [5.598, 9.187, 6.497], [0.461, 8.206, 11.963], [0.24, 7.899, 6.05], [9.861, 9.203, 11.267], [7.468, 3.328, 21.102], [1.029, 4.982, 19.023], [1.85, 6.978, 19.088], [8.588, 10.313, 17.431], [7.468, 10.329, 21.102], [3.629, 1.574, 21.599], [2.754, 2.297, 17.062], [0.964, 6.823, 22.694], [7.512, 1.576, 23.059], [9.996, 6.825, 21.3], [9.995, 3.325, 21.302], [7.449, 3.199, 18.993], [2.259, 5.074, 23.07], [0.964, 3.323, 22.695], [6.164, 1.573, 19.088], [8.431, 7.054, 17.41], [3.394, 1.636, 19.445], [7.511, 5.076, 23.057], [6.219, 3.323, 22.689], [6.102, 8.578, 19.175], [8.882, 5.074, 21.587], [2.15, 3.328, 18.788], [3.032, 1.834, 14.967], [7.201, 10.322, 18.938], [-0.182, 1.574, 23.115], [8.616, 8.592, 19.464], [0.481, 6.905, 17.468], [5.072, 1.573, 23.12], [0.62, 6.727, 14.766], [3.278, 6.487, 14.665], [0.965, 10.323, 22.695], [-0.183, 5.075, 23.116], [2.218, 6.827, 21.113], [0.748, 8.676, 19.333], [1.999, 6.003, 16.156], [8.304, 5.114, 19.399], [4.648, 1.417, 17.666], [9.994, 10.323, 21.304], [5.824, 10.269, 17.427], [5.638, 3.758, 18.05], [4.742, 10.324, 21.307], [6.218, 6.823, 22.688], [2.259, 1.577, 23.071], [5.071, 8.573, 23.12], [4.62, 8.574, 17.712], [8.882, 1.574, 21.587], [0.856, 1.695, 18.991], [2.217, 3.328, 21.112], [7.469, 6.828, 21.102], [7.28, 6.932, 18.991], [5.47, 6.388, 18.113], [2.259, 8.576, 23.069], [3.631, 8.573, 21.597], [8.658, 1.498, 19.425], [9.843, 8.599, 17.836], [5.071, 5.074, 23.12], [7.511, 8.575, 23.056], [1.949, 3.496, 14.674], [1.948, 10.423, 18.925], [9.84, 1.446, 17.558], [-0.183, 8.572, 23.117], [4.742, 3.324, 21.307], [3.409, 4.765, 17.033], [6.219, 10.322, 22.689], [8.882, 8.574, 21.586], [3.326, 8.554, 19.502], [3.38, 10.236, 17.558], [8.8, 3.262, 17.554], [4.743, 6.823, 21.305], [3.629, 5.073, 21.598], [2.217, 10.33, 21.113], [3.649, 4.992, 19.453], [0.131, 0.559, 13.568], [3.456, 4.692, 13.188], [4.928, 1.776, 15.677], [10.339, 2.093, 15.634], [7.649, 5.994, 14.146], [5.763, 2.492, 11.578], [2.936, 7.292, 17.386], [0.598, 10.196, 17.335], [9.8, 3.326, 11.781], [8.528, 6.1, 11.173], [9.749, 5.282, 17.804], [5.49, 3.731, 15.138], [1.435, 8.754, 14.648]]}, "run_times": ["melt and quench of 2 cells with the learned potential PET-MAD, 64 runs (157 atoms): 2,581 to 6,597 s each on 4 vCPUs (AMD EPYC, Intel Xeon).", "r²SCAN relaxation, 125 runs (157 atoms): 120 to 1,118 s each on 16 vCPUs (AMD EPYC, Intel Xeon).", "HSE06 single point, 4 runs (157 atoms): 373 to 488 s each on 16 vCPUs (AMD EPYC)."]}